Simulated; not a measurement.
{"step": "Al(N(CH3)2)* → Al* + N(CH3)2*", "face": "CoAl(110)", "about": "Part of a network of reactions for the thermal atomic layer deposition of CoAl on itself. The slab was cut from the crystal at rev-vdW-DF2's lattice (a = 2.839 Å), and is 6.2 Å thick, with its lowest 50% of atoms held and Al and Co outermost. It's the face that NiAl and RhAl have lowest in rev-vdW-DF2, and its surface energy is 5% above that of CoAl's own lowest, (210), at the middle of the film's range of chemical potentials. In rev-vdW-DF2's tests of this slab with Cl, CO and an adatom, a finer k-mesh than the energies' moved an energy of adsorption by up to 0.02 eV (0.8%), a wider cell (where the site was the same) by 0.006 eV (0.3%), and more held layers by 0.04 eV (1.9%), where the percentages are of those energies' mean size. The clean slab has no moment in rev-vdW-DF2, but r²SCAN+rVV10 has a magnetic state that is 41 meV an atom lower, which isn't used.", "method": "Plane-wave PAW DFT in our DFT code. rev-vdW-DF2 made the structures and vibrations, from starts that learned potentials proposed, and r²SCAN+rVV10, optB88-vdW and RPBE are single points on those structures. optB88-vdW is close kin to rev-vdW-DF2, so their agreement shows little, and RPBE has no dispersion, so it binds large fragments too weakly. A star marks what is adsorbed. Each fragment is alone in its cell on a clean face, where a film that grows is crowded and rough. Energies are electronic, with no zero-point energy unless they say so. The slab is Al32Co32, with its lowest 32 atoms held, in a cell of 0.91 nm² by 25 Å, with a dipole correction. Its k-mesh is 2×2 shifted for structures and 3×3 shifted for energies, which are extrapolated from a Gaussian smearing of 0.2 eV. Each energy had a search for lower electronic states. rev-vdW-DF2's also tested for a magnet, and the other methods have spin only where it found one. Wavenumbers are with the slab held still, so by the reduced mass the stretch of a bond to one of its atoms is too low, by up to about half where that atom is much the lighter. Reactants and products are each at their lowest found, and apart, from runs that aren't among those timed here. Atoms count as bonded within 1.22 times the sum of their covalent radii plus 0.1 Å, and hollows of different stacking aren't told apart.", "search": "The learned potential PET-MAD began 18 scans and 40 guesses with the bonds half made, and refined the lowest, which it also tried at 24 other places. Another learned potential climbed from 32 copies of the lowest tops. DFT tried 2 of the lowest paths, and a lower one may exist. Moves between sites and conformers are taken to be faster than the step. One calculator jumped between all these structures, which is the likely cause of any warning on its trajectory's energy.", "known_errors": ["Against 15 barriers of small molecules on Ru, Rh, Ir and NiAl, derived from measurements (three are those of functionals that match molecular beams, one of them RPBE), the mean absolute error was 0.41 eV (46% of the mean size) in rev-vdW-DF2, 0.50 (55%) in r²SCAN+rVV10, 0.35 (39%) in optB88-vdW and 0.16 (18%) in RPBE. On average rev-vdW-DF2 put the 7 from the gas 0.56 eV (77%) too low, the 5 splittings on the surface 0.29 eV (31%) too low and the 3 recombinations 0.28 eV (22%) too high. In rev-vdW-DF2, 29 differences between them of over 0.2 eV (0.87 on average) were 58% off, and 86% had the right sign. So rev-vdW-DF2 missed our pass mark (0.2 eV and 25%, with differences under 50% off and 85% right in sign). RPBE met it. Trends between faces are barely tested. No measured case had a halogen, a precursor or a large ligand, or was on Mo or a silicide.", "In all 26 whole reactions that were checked against tabulated enthalpies (of metal halides, carbonyls and RuO₄), all four methods put the way from the gaseous precursor to the film too far uphill, by a mean 1.6 to 1.9 eV a molecule (47% to 57% of the mean size). Their spread doesn't show this error, and how it's shared among the steps is unknown.", "A random 162 steps were searched again on PET-MAD alone, about three times as hard and from another seed. In rev-vdW-DF2 its top was over 0.1 eV lower (about 14% of a typical barrier) in 24, and that much higher in 11. Only 10 of the lower ones were converged saddles that lead to the products, and those were at most 0.5 eV lower.", "As a test of the program alone, VASP made r²SCAN+rVV10 single points on the same structures for 1099 steps of smaller fragments without spin. Its barriers differed from our DFT code's by a mean 0.004 eV (0.6% of their mean size), and by at most 0.03."], "outcome": "The top is a saddle that was converged on DFT's forces, with a negative curvature along its mode. DFT relaxations from its two sides gave the structures before and after it. Those could stop at 0.05 eV/Å, so either may be a shelf and no true minimum.", "top_above_the_reactants_eV": {"rev-vdW-DF2": 1.17, "r²SCAN+rVV10": 1.23, "optB88-vdW": 1.21, "RPBE": 1.79, "range": "0.62 eV, 46% of their mean size (0.06 eV without RPBE)"}, "reaction_energy_eV": {"rev-vdW-DF2": 0.64, "r²SCAN+rVV10": 0.63, "optB88-vdW": 0.7, "RPBE": 1.32, "range": "0.69 eV, 84% of their mean size (0.07 eV without RPBE)", "signs": "agree"}, "rates": {"about": "By transition-state theory, at kT/h over the highest in free energy of the top and the two sides, with no tunnelling, diffusion or count of equivalent paths. Where two fragments meet, a constant is per site, and is to be multiplied by both coverages. The adsorbate's atoms vibrate harmonically on a rigid slab, with imaginary modes and those under 50 cm⁻¹ raised to that, which understates the entropy of what is loosely bound.", "°C": [200, 300, 400], "forward": {"rev-vdW-DF2_zero_point_change_to_the_top_eV": -0.04, "rev-vdW-DF2_prefactor_over_the_top_at_300_°C_per_s": "2.2e+11", "log10_rate_constant_per_s": {"rev-vdW-DF2": [-0.7, 1.4, 2.9], "r²SCAN+rVV10": [-1.3, 0.9, 2.5], "optB88-vdW": [-1.1, 1.1, 2.6], "RPBE": [-7.2, -4.0, -1.7], "range": [6.5, 5.4, 4.6], "range_without_RPBE": [0.6, 0.5, 0.4]}}, "backward": {"rev-vdW-DF2_zero_point_change_to_the_top_eV": -0.02, "rev-vdW-DF2_prefactor_over_the_top_at_300_°C_per_s": "8.2e+12", "log10_rate_constant_per_s": {"rev-vdW-DF2": [7.4, 8.4, 9.1], "r²SCAN+rVV10": [6.6, 7.8, 8.6], "optB88-vdW": [7.7, 8.6, 9.3], "RPBE": [8.1, 9.0, 9.6], "range": [1.5, 1.2, 1.0], "range_without_RPBE": [1.1, 0.8, 0.7]}}}, "in_rev-vdW-DF2": {"apart": {"Al(N(CH3)2)*": "Al to 2 Al and 2 Co", "Al*": "Al to 2 Al and 2 Co", "N(CH3)2*": "N to 1 Al and 1 Co; H to 1 Co"}, "along_the_path": {"before": {"eV_against_the_top_on_the_structures_mesh": -1.19, "parting_Al1–N6_Å": 1.78, "bonded": "Al to 2 Al and 2 Co"}, "top": {"eV_against_the_top_on_the_structures_mesh": 0.0, "parting_Al1–N6_Å": 2.45, "bonded": "Al to 2 Al and 2 Co; N to 1 Al"}, "after": {"eV_against_the_top_on_the_structures_mesh": -0.4, "parting_Al1–N6_Å": 3.32, "bonded": "Al to 2 Al and 2 Co; N to 1 Al and 1 Co; H to 1 Co"}}, "at_the_top": {"bonds_to_the_slab_Å": {"Al1–Co(s)": [2.33, 2.35], "Al1–Al(s)": [2.55, 2.87], "N6–Al(s)": [2.02]}, "own_bonds_Å": {"Al1–N6": 2.45, "C2–N6": 1.48, "N6–C7": 1.47}, "bader_charge_e": 0.24, "bader_charges_e": {"Al1": 1.0, "C2": 0.29, "N6": -1.32, "C7": 0.29}, "work_function_eV": {"clean": 5.0, "with_it": 4.09}, "d_band_centre_of_the_bonded_atoms_when_clean_eV": -0.72, "largest_move_of_a_slab_atom_Å": 0.12, "wavenumbers_cm-1": "219i 91 127 153 182 212 229 258 282 292 328 462 874 1004 1057 1085 1109 1175 1356 1382 1396 1420 1424 1443 2709 2860 2876 2936 2951 2972", "structure_Å": "Al1 0.00 0.00 1.69; C2 2.84 -0.11 2.77; H3 3.91 -0.34 2.91; H4 2.34 -0.14 3.76; H5 2.75 0.93 2.40; N6 2.20 -1.06 1.84; C7 2.23 -2.39 2.49; H8 3.25 -2.66 2.80; H9 1.58 -2.41 3.39; H10 1.85 -3.18 1.80; Al(s) 1.52 -1.05 -0.06; Al(s) -1.88 1.30 -0.05; Co(s) -1.01 -1.05 -0.13; Co(s) 0.62 1.30 -0.17"}}, "run_times": ["a search for a fragment's poses with the learned potential PET-MAD (74 atoms): 449 s on 16 vCPUs (AMD EPYC).", "a search for a step's saddles with the learned potential PET-MAD (74 atoms): 1,180 s on 16 vCPUs (AMD EPYC).", "rev-vdW-DF2 search for a saddle and its ends in our DFT code, with the learned potential PET-MAD choosing the steps (74 atoms): 649 s on 16 vCPUs (AMD EPYC).", "rev-vdW-DF2 relaxation of a slab in our DFT code (64 atoms): 17 s on 16 vCPUs (AMD EPYC).", "rev-vdW-DF2 single point on a slab in our DFT code, with a search for lower electronic states, 3 runs (64 to 74 atoms): 11 to 524 s each on 16 vCPUs (AMD EPYC).", "r²SCAN+rVV10 single point on a slab in our DFT code, with a search for lower electronic states, 2 runs (64 to 74 atoms): 66 to 159 s each on 16 vCPUs (AMD EPYC).", "optB88-vdW single point on a slab in our DFT code, with a search for lower electronic states, 2 runs (64 to 74 atoms): 23 to 45 s each on 16 vCPUs (AMD EPYC).", "RPBE single point on a slab in our DFT code, with a search for lower electronic states, 2 runs (64 to 74 atoms): 18 to 36 s each on 16 vCPUs (AMD EPYC).", "searches for saddles and their ends with a learned potential, and not DFT (74 atoms): 22 s on one shared H100.", "rev-vdW-DF2 force constants of an adsorbate by finite differences in our DFT code, 2 runs (74 atoms): 345 to 424 s each on 16 vCPUs (AMD EPYC)."]}